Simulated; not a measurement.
{"formula": "ErCd3", "space_group": "Cmcm", "property": "Bader charges", "method": {"name": "r²SCAN, with Bader's analysis of the density", "program": "our DFT code", "known_error": "In our tests on ten compounds of lanthanides with 4f in the core, our DFT code's charge on the lanthanide was 0.03 to 0.08 e higher than VASP's, and no other element's differed by more."}, "notes": ["Sites are numbered by element in the order of the structure's list, and are given only where an element's atoms differ by 0.05 e or more.", "A Bader charge is not an oxidation state: in a salt it's usually smaller, and in an alloy it also counts how the atoms share the space.", "Our own script averages the atoms' charges, and gives any maximum of the density on a bond between two like atoms of a non-metal or metalloid to those atoms.", "Electrons between the atoms, as in an electride, count as an atom's unless the density has a maximum there.", "The remaining notes are on the crystal's structure and ground state.", "Er is calculated as trivalent, with its 4f electrons held in the core, so their moment and levels are left out. Its PAW file is pslibrary's, regenerated with an added f projector that was set by agreement with VASP."], "caution": "The crystal's structure or ground state is in some doubt; see the notes after the results.", "structure": {"cell": {"a": 7.085, "b": 10.733, "c": 4.796}, "sites": [["Er", "4c", 0, 0.1338, 0.25], ["Cd", "4c", 0, 0.6763, 0.25], ["Cd", "8g", 0.215, 0.4053, 0.25]], "relaxed_in": "r²SCAN", "starting_structure": "a calculated one from the Materials Project"}, "values": {"mean_charges_e": {"Er": 1.45, "Cd": -0.48}, "charges_of_unlike_sites_e": {"Cd1": -0.36, "Cd2": -0.55}, "mean_basin_volumes_Å3": {"Er": 18.1, "Cd": 24.4}}, "ground_state": {"method": "r²SCAN", "program": "our DFT code", "energy_above_hull_meV_per_atom": 0, "magnetic_order_without_4f_moments": "none"}, "notes_on_the_results": {"notes": ["The remaining notes are on the crystal's structure and ground state.", "Learned potentials relaxed some other structures of this formula and put them higher, and DFT didn't calculate them, so one may still be lower."]}, "run_times": {"this_property": ["Our DFT code, r²SCAN single point with Bader charges (8 atoms, 576 k-points): 41 s on 4 vCPUs (AMD EPYC)."]}}